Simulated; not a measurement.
{"formula": "SrF2", "space_group": "Fm-3m", "property": "optical phonons", "units": {"highest phonon at Γ with LO–TO splitting": "cm⁻¹", "LO phonon at Γ": "cm⁻¹", "highest phonon at Γ without LO–TO splitting": "cm⁻¹", "TO phonon at Γ": "cm⁻¹"}, "notes": ["The starting structure is a measured one from the Crystallography Open Database, with 3 atoms in the primitive cell.", "A method without structure_from relaxed the crystal itself. Its time sums all of its runs on this crystal, with any search of magnetic orders. A method with structure_from starts from that ground state, whose runs its time leaves out, and so does one with relaxed_again_from, which then relaxes the crystal by its own method. Runs on elements and free atoms, which many crystals share, are mostly left out too. Machines differ, so like runs' times can differ severalfold. K-points are counted before symmetry."], "calculated": {"learned potentials": [{"method": "PET-MAD, harmonic, on a structure that the potential relaxed and DFT didn't", "program": "the learned potential PET-MAD", "relaxed_again_from": "r²SCAN", "calculation": "harmonic phonons in a learned potential", "values": {"highest phonon at Γ without LO–TO splitting": 285}, "vCPU_hours": 0.032, "longest_run": "phonopy, phonon spectrum and thermal properties from given force constants (3 atoms): 2 s on 4 vCPUs (AMD EPYC)"}, {"method": "PET-OMAD, harmonic, on a structure that the potential relaxed and DFT didn't", "program": "the learned potential PET-OMAD", "relaxed_again_from": "r²SCAN", "calculation": "harmonic phonons in a learned potential", "values": {"highest phonon at Γ without LO–TO splitting": 280}, "vCPU_hours": 0.023, "longest_run": "phonopy, phonon spectrum and thermal properties from given force constants (3 atoms): 2 s on 4 vCPUs (AMD EPYC)"}, {"method": "PET-OMat, harmonic, on a structure that the potential relaxed and DFT didn't", "program": "the learned potential PET-OMat", "relaxed_again_from": "r²SCAN", "calculation": "harmonic phonons in a learned potential", "values": {"highest phonon at Γ without LO–TO splitting": 271}, "vCPU_hours": 0.018, "longest_run": "phonopy, phonon spectrum and thermal properties from given force constants (3 atoms): 2 s on 4 vCPUs (AMD EPYC)"}], "the local density approximation": [{"method": "LDA", "program": "our DFT code", "structure_from": "LDA", "calculation": "the dielectric response", "values": {"highest phonon at Γ with LO–TO splitting": 399, "LO phonon at Γ": 399}, "vCPU_hours": 0.0056, "longest_run": "Our DFT code, LDA DFPT Γ-point phonons, permittivity and Born charges with their ground state (3 atoms, 6×6×6 k-mesh): 5 s on 4 vCPUs (Intel Xeon)"}, {"method": "LDA", "program": "our DFT code", "structure_from": "LDA", "calculation": "lattice dynamics at Γ", "values": {"highest phonon at Γ without LO–TO splitting": 300, "TO phonon at Γ": 236}, "vCPU_hours": 0.0033, "longest_run": "Our DFT code, LDA DFPT Γ-point phonons with their ground state (3 atoms, 6×6×6 k-mesh): 3 s on 4 vCPUs (Intel Xeon)"}], "GGAs": [{"method": "AM05", "program": "VASP 6.6.1", "structure_from": "AM05", "calculation": "lattice dynamics at Γ", "values": {"highest phonon at Γ without LO–TO splitting": 275, "TO phonon at Γ": 201}}, {"method": "BLYP", "program": "our DFT code", "structure_from": "BLYP", "calculation": "the dielectric response", "values": {"highest phonon at Γ with LO–TO splitting": 361, "LO phonon at Γ": 361}, "vCPU_hours": 0.01, "longest_run": "Our DFT code, BLYP DFPT Γ-point phonons, permittivity and Born charges with their ground state (3 atoms, 6×6×6 k-mesh): 9 s on 4 vCPUs (Intel Xeon)"}, {"method": "BLYP", "program": "our DFT code", "structure_from": "BLYP", "calculation": "lattice dynamics at Γ", "values": {"highest phonon at Γ without LO–TO splitting": 267, "TO phonon at Γ": 191}, "vCPU_hours": 0.0033, "longest_run": "Our DFT code, BLYP DFPT Γ-point phonons with their ground state (3 atoms, 6×6×6 k-mesh): 3 s on 4 vCPUs (Intel Xeon)"}, {"method": "PBE", "program": "our DFT code", "structure_from": "PBE", "calculation": "the dielectric response", "values": {"highest phonon at Γ with LO–TO splitting": 366, "LO phonon at Γ": 366}, "vCPU_hours": 0.012, "longest_run": "Our DFT code, PBE DFPT Γ-point phonons, permittivity and Born charges with their ground state (3 atoms, 6×6×6 k-mesh): 11 s on 4 vCPUs (Intel Xeon)"}, {"method": "PBE", "program": "our DFT code", "structure_from": "PBE", "calculation": "lattice dynamics at Γ", "values": {"highest phonon at Γ without LO–TO splitting": 270, "TO phonon at Γ": 195}, "vCPU_hours": 0.0056, "longest_run": "Our DFT code, PBE DFPT Γ-point phonons with their ground state (3 atoms, 6×6×6 k-mesh): 5 s on 4 vCPUs (Intel Xeon)"}, {"method": "PBEsol", "program": "our DFT code", "structure_from": "PBEsol", "calculation": "the dielectric response", "values": {"highest phonon at Γ with LO–TO splitting": 381, "LO phonon at Γ": 381}, "vCPU_hours": 0.0067, "longest_run": "Our DFT code, PBEsol DFPT Γ-point phonons, permittivity and Born charges with their ground state (3 atoms, 6×6×6 k-mesh): 6 s on 4 vCPUs (Intel Xeon)"}, {"method": "PBEsol", "program": "our DFT code", "structure_from": "PBEsol", "calculation": "lattice dynamics at Γ", "values": {"highest phonon at Γ without LO–TO splitting": 283, "TO phonon at Γ": 213}, "vCPU_hours": 0.0022, "longest_run": "Our DFT code, PBEsol DFPT Γ-point phonons with their ground state (3 atoms, 6×6×6 k-mesh): 2 s on 4 vCPUs (Intel Xeon)"}, {"method": "revPBE", "program": "our DFT code", "structure_from": "revPBE", "calculation": "the dielectric response", "values": {"highest phonon at Γ with LO–TO splitting": 354, "LO phonon at Γ": 354}, "vCPU_hours": 0.0067, "longest_run": "Our DFT code, revPBE DFPT Γ-point phonons, permittivity and Born charges with their ground state (3 atoms, 6×6×6 k-mesh): 6 s on 4 vCPUs (Intel Xeon)"}, {"method": "revPBE", "program": "our DFT code", "structure_from": "revPBE", "calculation": "lattice dynamics at Γ", "values": {"highest phonon at Γ without LO–TO splitting": 258, "TO phonon at Γ": 176}, "vCPU_hours": 0.0033, "longest_run": "Our DFT code, revPBE DFPT Γ-point phonons with their ground state (3 atoms, 6×6×6 k-mesh): 3 s on 4 vCPUs (Intel Xeon)"}, {"method": "RPBE", "program": "our DFT code", "structure_from": "RPBE", "calculation": "the dielectric response", "values": {"highest phonon at Γ with LO–TO splitting": 350, "LO phonon at Γ": 350}, "vCPU_hours": 0.0067, "longest_run": "Our DFT code, RPBE DFPT Γ-point phonons, permittivity and Born charges with their ground state (3 atoms, 6×6×6 k-mesh): 6 s on 4 vCPUs (Intel Xeon)"}, {"method": "RPBE", "program": "our DFT code", "structure_from": "RPBE", "calculation": "lattice dynamics at Γ", "values": {"highest phonon at Γ without LO–TO splitting": 254, "TO phonon at Γ": 171}, "vCPU_hours": 0.0022, "longest_run": "Our DFT code, RPBE DFPT Γ-point phonons with their ground state (3 atoms, 6×6×6 k-mesh): 2 s on 4 vCPUs (Intel Xeon)"}], "GGAs with dispersion forces": [{"method": "BEEF-vdW", "program": "VASP 6.6.1", "structure_from": "BEEF-vdW", "calculation": "lattice dynamics at Γ", "values": {"highest phonon at Γ without LO–TO splitting": 266, "TO phonon at Γ": 187}}, {"method": "optB86b-vdW", "program": "VASP 6.6.1", "structure_from": "optB86b-vdW", "calculation": "lattice dynamics at Γ", "values": {"highest phonon at Γ without LO–TO splitting": 286, "TO phonon at Γ": 216}}, {"method": "optB88-vdW", "program": "VASP 6.6.1", "structure_from": "optB88-vdW", "calculation": "lattice dynamics at Γ", "values": {"highest phonon at Γ without LO–TO splitting": 286, "TO phonon at Γ": 216}}, {"method": "PBE+D3", "program": "our DFT code", "structure_from": "PBE+D3", "calculation": "the dielectric response", "values": {"highest phonon at Γ with LO–TO splitting": 375, "LO phonon at Γ": 375}, "vCPU_hours": 0.012, "longest_run": "Our DFT code, PBE+D3 DFPT Γ-point phonons, permittivity and Born charges with their ground state (3 atoms, 6×6×6 k-mesh): 11 s on 4 vCPUs (Intel Xeon)"}, {"method": "PBE+D3", "program": "our DFT code", "structure_from": "PBE+D3", "calculation": "lattice dynamics at Γ", "values": {"highest phonon at Γ without LO–TO splitting": 280, "TO phonon at Γ": 206}, "vCPU_hours": 0.0056, "longest_run": "Our DFT code, PBE+D3 DFPT Γ-point phonons with their ground state (3 atoms, 6×6×6 k-mesh): 5 s on 4 vCPUs (Intel Xeon)"}, {"method": "rev-vdW-DF2", "program": "VASP 6.6.1", "structure_from": "rev-vdW-DF2", "calculation": "lattice dynamics at Γ", "values": {"highest phonon at Γ without LO–TO splitting": 284, "TO phonon at Γ": 214}}, {"method": "revPBE+D3", "program": "our DFT code", "structure_from": "revPBE+D3", "calculation": "the dielectric response", "values": {"highest phonon at Γ with LO–TO splitting": 369, "LO phonon at Γ": 369}, "vCPU_hours": 0.0044, "longest_run": "Our DFT code, revPBE+D3 DFPT Γ-point phonons, permittivity and Born charges with their ground state (3 atoms, 6×6×6 k-mesh): 4 s on 4 vCPUs (Intel Xeon)"}, {"method": "revPBE+D3", "program": "our DFT code", "structure_from": "revPBE+D3", "calculation": "lattice dynamics at Γ", "values": {"highest phonon at Γ without LO–TO splitting": 274, "TO phonon at Γ": 196}, "vCPU_hours": 0.0033, "longest_run": "Our DFT code, revPBE+D3 DFPT Γ-point phonons with their ground state (3 atoms, 6×6×6 k-mesh): 3 s on 4 vCPUs (Intel Xeon)"}, {"method": "rVV10", "program": "VASP 6.6.1", "structure_from": "rVV10", "calculation": "lattice dynamics at Γ", "values": {"highest phonon at Γ without LO–TO splitting": 286, "TO phonon at Γ": 220}}, {"method": "vdW-DF-cx", "program": "VASP 6.6.1", "structure_from": "vdW-DF-cx", "calculation": "lattice dynamics at Γ", "values": {"highest phonon at Γ without LO–TO splitting": 284, "TO phonon at Γ": 214}}, {"method": "vdW-DF2", "program": "VASP 6.6.1", "structure_from": "vdW-DF2", "calculation": "lattice dynamics at Γ", "values": {"highest phonon at Γ without LO–TO splitting": 278, "TO phonon at Γ": 210}}, {"method": "vdW-DF3-opt2", "program": "VASP 6.6.1", "structure_from": "vdW-DF3-opt2", "calculation": "lattice dynamics at Γ", "values": {"highest phonon at Γ without LO–TO splitting": 288, "TO phonon at Γ": 220}}], "meta-GGAs": [{"method": "LAK", "program": "VASP 6.6.1", "structure_from": "LAK", "calculation": "lattice dynamics at Γ", "values": {"highest phonon at Γ without LO–TO splitting": 297, "TO phonon at Γ": 240}}, {"method": "MS2", "program": "VASP 6.6.1", "structure_from": "MS2", "calculation": "lattice dynamics at Γ", "values": {"highest phonon at Γ without LO–TO splitting": 288, "TO phonon at Γ": 224}}, {"method": "OFR2", "program": "VASP 6.6.1", "structure_from": "OFR2", "calculation": "lattice dynamics at Γ", "values": {"highest phonon at Γ without LO–TO splitting": 284, "TO phonon at Γ": 219}}, {"method": "revTPSS", "program": "VASP 6.6.1", "structure_from": "revTPSS", "calculation": "lattice dynamics at Γ", "values": {"highest phonon at Γ without LO–TO splitting": 277, "TO phonon at Γ": 208}}, {"method": "r²SCAN", "program": "our DFT code", "structure_from": "r²SCAN", "calculation": "the dielectric response", "values": {"highest phonon at Γ with LO–TO splitting": 388, "LO phonon at Γ": 388}, "vCPU_hours": 0.011, "longest_run": "Our DFT code, r²SCAN DFPT Γ-point phonons, permittivity and Born charges with their ground state (3 atoms, 6×6×6 k-mesh): 10 s on 4 vCPUs (Intel Xeon)"}, {"method": "r²SCAN", "program": "VASP 6.6.1", "structure_from": "r²SCAN", "calculation": "the dielectric response", "notes": ["VASP calculated the response to a field from finite fields, and the vibrations at Γ from displacements in r²SCAN, for the crystal as our DFT code relaxed it."], "values": {"highest phonon at Γ with LO–TO splitting": 386, "LO phonon at Γ": 386}}, {"method": "r²SCAN", "program": "our DFT code", "structure_from": "r²SCAN", "calculation": "lattice dynamics at Γ", "values": {"highest phonon at Γ without LO–TO splitting": 288, "TO phonon at Γ": 221}, "vCPU_hours": 0.011, "longest_run": "Our DFT code, r²SCAN DFPT Γ-point phonons with their ground state (3 atoms, 6×6×6 k-mesh): 10 s on 4 vCPUs (Intel Xeon)"}, {"method": "r²SCAN+D3", "program": "our DFT code", "structure_from": "r²SCAN+D3", "calculation": "the dielectric response", "values": {"highest phonon at Γ with LO–TO splitting": 392, "LO phonon at Γ": 392}, "vCPU_hours": 0.017, "longest_run": "Our DFT code, r²SCAN+D3 DFPT Γ-point phonons, permittivity and Born charges with their ground state (3 atoms, 6×6×6 k-mesh): 15 s on 4 vCPUs (Intel Xeon)"}, {"method": "r²SCAN+D3", "program": "our DFT code", "structure_from": "r²SCAN+D3", "calculation": "lattice dynamics at Γ", "values": {"highest phonon at Γ without LO–TO splitting": 293, "TO phonon at Γ": 226}, "vCPU_hours": 0.01, "longest_run": "Our DFT code, r²SCAN+D3 DFPT Γ-point phonons with their ground state (3 atoms, 6×6×6 k-mesh): 9 s on 4 vCPUs (Intel Xeon)"}, {"method": "r²SCAN+D4", "program": "our DFT code", "structure_from": "r²SCAN+D4", "calculation": "the dielectric response", "values": {"highest phonon at Γ with LO–TO splitting": 390, "LO phonon at Γ": 390}, "vCPU_hours": 0.014, "longest_run": "Our DFT code, r²SCAN+D4 finite-difference Γ-point phonons with their ground state (3 atoms, 6×6×6 k-mesh): 8 s on 4 vCPUs (Intel Xeon)"}, {"method": "r²SCAN+D4", "program": "our DFT code", "structure_from": "r²SCAN+D4", "calculation": "lattice dynamics at Γ", "values": {"highest phonon at Γ without LO–TO splitting": 291, "TO phonon at Γ": 224}, "vCPU_hours": 0.0089, "longest_run": "Our DFT code, r²SCAN+D4 finite-difference Γ-point phonons with their ground state (3 atoms, 6×6×6 k-mesh): 8 s on 4 vCPUs (Intel Xeon)"}, {"method": "r²SCAN+rVV10", "program": "our DFT code", "structure_from": "r²SCAN+rVV10", "calculation": "the dielectric response", "values": {"highest phonon at Γ with LO–TO splitting": 394, "LO phonon at Γ": 394}, "vCPU_hours": 0.046, "longest_run": "Our DFT code, r²SCAN+rVV10 finite-difference Γ-point phonons with their ground state (3 atoms, 6×6×6 k-mesh): 36 s on 4 vCPUs (Intel Xeon)"}, {"method": "r²SCAN+rVV10", "program": "our DFT code", "structure_from": "r²SCAN+rVV10", "calculation": "lattice dynamics at Γ", "values": {"highest phonon at Γ without LO–TO splitting": 295, "TO phonon at Γ": 229}, "vCPU_hours": 0.04, "longest_run": "Our DFT code, r²SCAN+rVV10 finite-difference Γ-point phonons with their ground state (3 atoms, 6×6×6 k-mesh): 36 s on 4 vCPUs (Intel Xeon)"}, {"method": "r²SCAN-L", "program": "VASP 6.6.1", "structure_from": "r²SCAN-L", "calculation": "lattice dynamics at Γ", "values": {"highest phonon at Γ without LO–TO splitting": 289, "TO phonon at Γ": 223}}, {"method": "SCAN", "program": "VASP 6.6.1", "structure_from": "SCAN", "calculation": "lattice dynamics at Γ", "values": {"highest phonon at Γ without LO–TO splitting": 300, "TO phonon at Γ": 239}}], "hybrid functionals": [{"method": "B3LYP", "program": "our DFT code", "structure_from": "B3LYP", "calculation": "the dielectric response", "values": {"highest phonon at Γ with LO–TO splitting": 376, "LO phonon at Γ": 376}, "vCPU_hours": 0.31, "longest_run": "Our DFT code, B3LYP DFPT Γ-point phonons with their ground state (3 atoms, 6×6×6 k-mesh): 54 s on 16 vCPUs (Intel Xeon)"}, {"method": "B3LYP", "program": "our DFT code", "structure_from": "B3LYP", "calculation": "lattice dynamics at Γ", "values": {"highest phonon at Γ without LO–TO splitting": 277, "TO phonon at Γ": 204}, "vCPU_hours": 0.24, "longest_run": "Our DFT code, B3LYP DFPT Γ-point phonons with their ground state (3 atoms, 6×6×6 k-mesh): 54 s on 16 vCPUs (Intel Xeon)"}, {"method": "HSE06", "program": "our DFT code", "structure_from": "HSE06", "calculation": "the dielectric response", "values": {"highest phonon at Γ with LO–TO splitting": 382, "LO phonon at Γ": 382}, "vCPU_hours": 0.11, "longest_run": "Our DFT code, HSE06 DFPT Γ-point phonons with their ground state (3 atoms, 6×6×6 k-mesh): 19 s on 16 vCPUs (Intel Xeon)"}, {"method": "HSE06", "program": "our DFT code", "structure_from": "HSE06", "calculation": "lattice dynamics at Γ", "values": {"highest phonon at Γ without LO–TO splitting": 280, "TO phonon at Γ": 206}, "vCPU_hours": 0.084, "longest_run": "Our DFT code, HSE06 DFPT Γ-point phonons with their ground state (3 atoms, 6×6×6 k-mesh): 19 s on 16 vCPUs (Intel Xeon)"}, {"method": "HSE06+D3", "program": "our DFT code", "structure_from": "HSE06+D3", "calculation": "the dielectric response", "values": {"highest phonon at Γ with LO–TO splitting": 394, "LO phonon at Γ": 394}, "vCPU_hours": 0.14, "longest_run": "Our DFT code, HSE06+D3 DFPT Γ-point phonons with their ground state (3 atoms, 6×6×6 k-mesh): 16 s on 16 vCPUs (Intel Xeon)"}, {"method": "HSE06+D3", "program": "our DFT code", "structure_from": "HSE06+D3", "calculation": "lattice dynamics at Γ", "values": {"highest phonon at Γ without LO–TO splitting": 293, "TO phonon at Γ": 222}, "vCPU_hours": 0.071, "longest_run": "Our DFT code, HSE06+D3 DFPT Γ-point phonons with their ground state (3 atoms, 6×6×6 k-mesh): 16 s on 16 vCPUs (Intel Xeon)"}, {"method": "HSEsol", "program": "our DFT code", "structure_from": "HSEsol", "calculation": "the dielectric response", "values": {"highest phonon at Γ with LO–TO splitting": 394, "LO phonon at Γ": 394}, "vCPU_hours": 0.2, "longest_run": "Our DFT code, HSEsol DFPT Γ-point phonons with their ground state (3 atoms, 6×6×6 k-mesh): 24 s on 16 vCPUs (Intel Xeon)"}, {"method": "HSEsol", "program": "our DFT code", "structure_from": "HSEsol", "calculation": "lattice dynamics at Γ", "values": {"highest phonon at Γ without LO–TO splitting": 290, "TO phonon at Γ": 221}, "vCPU_hours": 0.11, "longest_run": "Our DFT code, HSEsol DFPT Γ-point phonons with their ground state (3 atoms, 6×6×6 k-mesh): 24 s on 16 vCPUs (Intel Xeon)"}, {"method": "PBE0", "program": "our DFT code", "structure_from": "PBE0", "calculation": "the dielectric response", "values": {"highest phonon at Γ with LO–TO splitting": 383, "LO phonon at Γ": 383}, "vCPU_hours": 0.11, "longest_run": "Our DFT code, PBE0 DFPT Γ-point phonons with their ground state (3 atoms, 6×6×6 k-mesh): 18 s on 16 vCPUs (Intel Xeon)"}, {"method": "PBE0", "program": "our DFT code", "structure_from": "PBE0", "calculation": "lattice dynamics at Γ", "values": {"highest phonon at Γ without LO–TO splitting": 281, "TO phonon at Γ": 208}, "vCPU_hours": 0.08, "longest_run": "Our DFT code, PBE0 DFPT Γ-point phonons with their ground state (3 atoms, 6×6×6 k-mesh): 18 s on 16 vCPUs (Intel Xeon)"}, {"method": "r²SCAN0", "program": "our DFT code", "structure_from": "r²SCAN0", "calculation": "the dielectric response", "values": {"highest phonon at Γ with LO–TO splitting": 397, "LO phonon at Γ": 397}, "vCPU_hours": 0.12, "longest_run": "Our DFT code, r²SCAN0 DFPT Γ-point phonons with their ground state (3 atoms, 6×6×6 k-mesh): 22 s on 16 vCPUs (Intel Xeon)"}, {"method": "r²SCAN0", "program": "our DFT code", "structure_from": "r²SCAN0", "calculation": "lattice dynamics at Γ", "values": {"highest phonon at Γ without LO–TO splitting": 293, "TO phonon at Γ": 226}, "vCPU_hours": 0.098, "longest_run": "Our DFT code, r²SCAN0 DFPT Γ-point phonons with their ground state (3 atoms, 6×6×6 k-mesh): 22 s on 16 vCPUs (Intel Xeon)"}, {"method": "r²SCANh", "program": "our DFT code", "structure_from": "r²SCANh", "calculation": "the dielectric response", "values": {"highest phonon at Γ with LO–TO splitting": 392, "LO phonon at Γ": 392}, "vCPU_hours": 0.15, "longest_run": "Our DFT code, r²SCANh DFPT Γ-point phonons with their ground state (3 atoms, 6×6×6 k-mesh): 25 s on 16 vCPUs (Intel Xeon)"}, {"method": "r²SCANh", "program": "our DFT code", "structure_from": "r²SCANh", "calculation": "lattice dynamics at Γ", "values": {"highest phonon at Γ without LO–TO splitting": 290, "TO phonon at Γ": 223}, "vCPU_hours": 0.11, "longest_run": "Our DFT code, r²SCANh DFPT Γ-point phonons with their ground state (3 atoms, 6×6×6 k-mesh): 25 s on 16 vCPUs (Intel Xeon)"}]}}